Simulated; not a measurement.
{"formula": "TiNbSe4", "space_group": "P2/m", "property": "one free layer's structure and bands, and the energy to peel it off the crystal", "method": {"name": "r²SCAN+rVV10", "program": "dft", "known_error": "In our tests its exfoliation energies lay within the wide scatter of measurements for three crystals and 35% under the one measurement for a fourth, and of gapless layers only graphene has been compared, whose work function it put 0.3 eV too low."}, "notes": ["The layer's values leave out spin–orbit coupling.", "The shortest contact between the crystal's layers is Se–Se.", "The layer was relaxed with about 14 Å of vacuum between its images, keeping its symmetry, and wasn't tested for distortions or unstable vibrations. Its cell is converged to about 0.3% by its stress, with any steps made between relaxations in fixed cells.", "The space group and the ground state are the bulk crystal's, as are the sizes of the errors in the later notes, though their warnings about the method hold for the layer too."], "values": {"exfoliation_energy_meV_per_Å2": 23.3, "exfoliation_energy_meV_per_atom": 83, "layer_band_gap_eV": 0.0, "layer_states_at_fermi_level_per_eV_per_atom": 0.41, "layer_work_function_eV": 5.21, "layer_magnetic_order": "none", "layer_thickness_between_outermost_nuclei_Å": 3.21, "layer_strain_when_freed_percent": 0.0, "layer_spacing_in_the_crystal_Å": 6.18, "shortest_contact_between_layers_Å": 3.63}, "structure": {"free_layer": {"layer_group_in_its_standard_setting": "p2/m11", "cell": {"a": 3.511, "b": 6.098, "gamma": 90.0}, "columns": ["element", "x", "y", "height_Å"], "atoms": [["Ti", 0.0, 0.0, 0.0], ["Nb", 0.5, 0.5, 0.0], ["Se", 0.0, 0.3281, -1.603], ["Se", 0.5, 0.8373, -1.569], ["Se", 0.5, 0.1627, 1.569], ["Se", 0.0, 0.6719, 1.603]], "relaxed_in": "r²SCAN+rVV10"}, "bulk_crystal": {"cell": {"a": 6.098, "b": 3.511, "c": 6.181, "beta": 89.85}, "sites": [["Ti", "1a", 0, 0, 0], ["Nb", "1e", 0.5, 0.5, 0], ["Se", "2m", 0.3291, 0, 0.7405], ["Se", "2n", 0.1622, 0.5, 0.2535]], "relaxed_in": "r²SCAN+rVV10", "starting_structure": "a calculated one from the Alexandria database"}}, "ground_state": {"method": "r²SCAN+rVV10", "program": "dft", "energy_above_hull_meV_per_atom": 28, "magnetic_order": "none"}, "run_times": {"this_property": ["r²SCAN+rVV10 single point, 11 runs (6 atoms): from 12 s to 27 s (both of those: 1,584 k-points) on 16 vCPUs (AMD EPYC), summing to 3.5 min.", "r²SCAN+rVV10 single point, 2 runs (6 atoms, 144 k-points, cell with vacuum): 22 s each on 4 vCPUs (AMD EPYC).", "r²SCAN+rVV10 relaxation in a fixed cell, 3 runs (6 atoms, 144 k-points, cell with vacuum, 4 steps): 10 to 12 s each on 16 vCPUs (AMD EPYC), summing to 32 s.", "r²SCAN+rVV10 single point with band energies (6 atoms, 144 k-points, bands at 182 k-points, cell with vacuum): 16 s on 16 vCPUs (AMD EPYC).", "Together these used 72 vCPU-minutes."]}}